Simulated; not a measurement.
{"material": "amorphous SiO₂/largely crystalline HfO₂ with an oxide layer of 50% Al and 50% Ho, at 10.9×10¹⁴ cations/cm²", "family": "thinner and thicker dipole layers between amorphous silica and largely crystalline hafnia", "design": {"dopant": "Al", "codopant": "Ho", "share": 50, "cations": 12}, "added_cations_1e14_per_cm2": {"Al": 5.44, "Ho": 5.44}, "method": "Learned potentials made this structure. NEP89 quenched the two films, and PET-MAD relaxed them, and then, with every mass set to 25 u, melted the middle of the stack at 5000 K, held it at 3200 K for 4.5 ps, cooled it to 1400 K in 9 ps and then to 100 K, and relaxed it. r²SCAN in our DFT code at 500 eV (PAW, Γ point, dipole correction) then relaxed it for up to 12 steps, towards 0.12 eV/Å. Atoms tagged 0 stayed where the potentials put them, and those tagged 2 moved as one body. The undoped stacks' and crystalline oxides' values were calculated beforehand in our DFT code, with the same PAW files. A threshold shift is the vacuum step of a blank, which is the same stack with a layer of HfO₂, less this stack's. The learned potential is poor for open 4f shells, so it melted Y in place of Ho, and only the DFT relaxation tells the two apart. There Ho is trivalent, with its 4f electrons held in the core, so their levels are left out of the gap. The blank's layer has as many cations as this one. What HSE06 adds to the blank is taken from a blank with eight. No cell was tested for whether bonds still join the silica to the hafnia.", "check_against_measurements": "At this dose the method failed its check. With La, Al and Y, mean shifts from the blank were 0.37 V off, where predicting no shift gives 0.29, though the three came out in the measured order. From the stack with no layer, which wasn't the check's zero, they were 0.20 V off. The measured values were interpolated or scaled from other doses, and the other elements and quantities are unchecked at this one. Measured with Al alone, in other stacks: +40 mV for each 10¹⁴/cm² (Suarez-Segovia et al., IEEE Electron Device Letters), and +0.12 V for 0.56 nm of its oxide (Zheng et al., IEEE Transactions on Electron Devices, 2022). No measured shift was compared for Ho.", "limits": "There is no silicon channel, gate metal or fixed charge, and the layer was put at the interface by hand. The potentials have no explicit long-range electrostatics. PET-MAD's energies favour large dipoles more than r²SCAN's do, so it probably exaggerates differences between layers. The slab's free faces can set its gap. The melt's height is fixed by an assumed volume for each oxide, which the added thickness mostly repeats.", "note": "This is one small glass. Its step scatters from glass to glass by 0.6 to 1.2 V, depending on the layer, so only the mean of many is a prediction. A state's shares are as our DFT code divides it among the atoms, and another division would give other shares.", "caution": "Some of these results are doubtful; see the notes after them.", "zero_of_the_shifts": "The blank only adds HfO₂ to HfO₂, which should shift nothing, yet its vacuum step lies 0.41 ± 0.05 V from that of the stack with no layer, for an unknown cause. So the zero of these shifts is unsure by about that much, and those from the blank were mostly more negative than the measured ones. This layer's mean shift is negative from the blank and positive from the stack with no layer, so the calculation doesn't show which way it moves a threshold.", "threshold_shift_of_all_cells_V": {"mean": -0.282, "standard_error": 0.087, "cells": 128, "mean_from_the_stack_with_no_layer": 0.128}, "r2SCAN": {"vacuum_step_hafnia_less_silica_eV": -1.518, "slab_gap_eV": 4.365, "highest_filled_state_shares": {"O": 0.96, "Si": 0.02, "Hf": 0.01, "Al": 0.01, "Ho": 0.01}, "lowest_empty_state_shares": {"O": 0.56, "Si": 0.02, "Hf": 0.18, "Al": 0.12, "Ho": 0.13}, "threshold_shift_V": -0.275, "largest_force_left_eV_per_angstrom": 0.06, "dopants": {"Al": {"effective_coordination_number": 3.93, "oxygen_bond_angstrom": 1.772, "share_of_its_oxygens_on_Si": 0.33, "share_of_its_oxygens_on_Hf": 0.39}, "Ho": {"effective_coordination_number": 5.18, "oxygen_bond_angstrom": 2.237, "share_of_its_oxygens_on_Si": 0.19, "share_of_its_oxygens_on_Hf": 0.67}}, "Si_O_Si_bridges": 44, "oxygens_on_one_Si": 8, "O_O_bonds": 0}, "structure_from_the_learned_potentials": {"cell_angstrom": [10.5, 10.5, 30.0], "elements": "O O O O O O Si Si Si O O O Si O Si Si Si Si O O O O O Si O O O Si O O Si O O O Si O O O Si O O Si O O O O O Si Si O Si O O O O O Si O O Si O Si O Si Si Si O O Si O O O O Hf Hf O Hf Hf O O Hf O O O Hf O O O O O O O Hf O Hf O O O O O Hf Hf O O O Hf Hf Hf O Hf O Hf O O O Hf O Hf O O O O O Hf O O O O O Hf O O Hf O Hf O O O Hf O O Hf Hf O O Al Al O Al O O Al Ho Ho O O O O O O O O Ho O Ho O O Ho O Ho Al Al O O", "tags": "110011000000110100011000011101011011011011000001000010111000010101010111122221121222212121222121212221222112111121121212212111122212111111112212111111111111111111111111111111", "positions_angstrom": [[9.868, 6.993, 12.723], [3.739, 5.287, 10.768], [2.245, 6.961, 5.996], [9.739, 0.756, 5.209], [0.218, 1.099, 10.857], [6.741, 9.84, 10.302], [4.377, 3.445, 6.777], [8.325, 4.834, 6.558], [2.793, 5.748, 6.924], [3.972, 4.904, 6.145], [1.731, 2.239, 8.847], [9.006, 8.667, 5.537], [4.314, 0.509, 12.023], [4.001, 9.479, 12.597], [6.05, 4.673, 8.785], [7.743, 9.114, 11.345], [5.438, 9.182, 6.614], [8.047, 7.608, 6.334], [8.058, 1.578, 6.98], [7.88, 4.197, 15.049], [3.952, 7.837, 10.544], [2.16, 9.079, 7.746], [0.265, 2.458, 6.786], [9.608, 6.411, 8.568], [4.755, 3.789, 8.338], [7.076, 3.937, 9.866], [9.225, 6.984, 20.385], [0.124, 10.011, 11.116], [3.973, 8.956, 5.938], [8.156, 2.386, 11.928], [6.451, 1.424, 6.858], [3.018, 1.435, 12.497], [1.509, 3.294, 11.24], [10.213, 9.863, 7.416], [8.883, 6.455, 11.611], [0.459, 9.742, 12.689], [1.187, 9.284, 5.339], [5.654, 6.132, 9.317], [2.202, 2.867, 12.648], [9.506, 5.06, 7.67], [9.468, 6.189, 10.127], [4.197, 5.139, 12.337], [5.422, 9.258, 8.257], [1.712, 4.614, 7.396], [3.032, 2.526, 6.664], [6.487, 8.022, 6.207], [5.645, 2.652, 6.146], [4.104, 6.475, 9.685], [9.346, 2.083, 6.12], [3.34, 6.514, 8.237], [2.411, 8.58, 6.211], [6.914, 4.845, 7.404], [7.674, 9.897, 12.731], [8.411, 7.38, 7.943], [0.991, 9.396, 9.891], [9.715, 3.259, 9.957], [0.665, 2.461, 10.142], [0.404, 7.352, 8.34], [8.251, 6.157, 5.621], [1.647, 2.975, 7.418], [6.047, 0.08, 6.054], [3.551, 7.963, 12.139], [5.942, 1.275, 8.391], [8.334, 3.567, 10.822], [10.173, 9.781, 5.795], [5.6, 10.461, 9.344], [8.738, 3.546, 5.636], [5.602, 1.174, 12.679], [0.667, 8.96, 8.36], [5.595, 4.533, 12.796], [4.418, 0.417, 10.38], [3.058, 4.185, 13.061], [3.658, 9.402, 19.115], [2.076, 4.454, 23.258], [9.073, 4.448, 23.264], [0.324, 0.313, 22.967], [0.329, 7.038, 24.36], [7.354, 8.04, 20.656], [5.564, 9.368, 21.058], [7.327, 5.563, 22.98], [7.396, 8.134, 17.209], [7.327, 0.314, 22.974], [5.578, 5.894, 24.791], [0.308, 3.034, 22.776], [3.825, 1.785, 24.36], [9.036, 9.408, 21.138], [2.074, 0.645, 24.777], [0.827, 8.09, 15.075], [5.572, 3.082, 24.744], [2.124, 9.418, 21.132], [2.084, 8.338, 24.723], [3.843, 8.287, 22.771], [0.32, 1.786, 24.359], [7.14, 6.732, 18.848], [3.834, 7.04, 24.359], [1.897, 6.948, 20.359], [9.08, 8.335, 24.737], [9.0, 4.262, 21.034], [2.08, 5.898, 24.783], [2.067, 3.084, 24.726], [5.579, 9.699, 23.255], [0.334, 8.24, 20.704], [9.076, 0.64, 24.784], [3.828, 0.314, 22.965], [5.584, 8.336, 24.734], [7.323, 2.764, 20.618], [3.611, 3.006, 17.097], [5.578, 4.449, 23.267], [3.277, 1.863, 15.587], [3.774, 2.81, 20.666], [2.146, 4.183, 21.109], [5.544, 5.467, 19.504], [5.57, 0.639, 24.782], [9.151, 1.77, 20.844], [3.986, 6.78, 18.913], [7.323, 1.786, 24.366], [5.532, 8.652, 16.949], [9.075, 9.699, 23.257], [7.33, 6.562, 15.931], [9.082, 5.892, 24.788], [3.833, 3.035, 22.778], [1.782, 3.762, 17.366], [3.831, 5.562, 22.975], [2.046, 0.247, 19.095], [10.301, 1.722, 16.113], [5.486, 4.227, 21.128], [3.795, 1.616, 18.674], [9.066, 3.083, 24.742], [7.321, 3.032, 22.781], [2.077, 9.704, 23.251], [0.426, 9.501, 19.152], [0.325, 5.56, 22.974], [3.812, 8.072, 20.664], [8.214, 1.505, 14.369], [0.331, 2.976, 20.659], [0.318, 1.84, 18.768], [3.855, 4.211, 19.081], [7.375, 9.252, 19.061], [2.171, 5.46, 18.961], [5.593, 6.88, 20.926], [0.323, 8.285, 22.774], [7.331, 7.04, 24.366], [8.911, 5.353, 19.142], [7.333, 8.284, 22.776], [5.494, 1.715, 20.837], [7.313, 1.094, 12.886], [0.625, 8.052, 13.311], [2.046, 1.659, 20.647], [0.422, 6.759, 16.178], [9.203, 9.363, 10.703], [4.311, 6.709, 12.961], [0.147, 3.012, 17.405], [5.593, 0.222, 19.254], [9.069, 0.275, 19.249], [4.853, 4.362, 16.47], [1.027, 2.529, 13.729], [9.226, 4.09, 17.442], [8.596, 4.823, 11.949], [7.172, 4.249, 19.199], [7.311, 1.519, 18.975], [0.348, 4.638, 19.35], [8.437, 9.918, 16.703], [3.392, 8.313, 17.21], [2.184, 10.216, 17.077], [5.986, 5.128, 14.83], [9.446, 6.717, 17.346], [10.276, 5.364, 15.236], [1.676, 0.721, 15.05], [1.807, 6.639, 17.326], [9.442, 3.502, 13.816], [8.832, 0.796, 15.78], [8.738, 5.342, 16.142], [2.034, 7.639, 12.412], [7.599, 7.472, 11.497]]}, "structure_after_r2SCAN": {"cell_angstrom": [10.5, 10.5, 30.0], "elements": "O O O O O O Si Si Si O O O Si O Si Si Si Si O O O O O Si O O O Si O O Si O O O Si O O O Si O O Si O O O O O Si Si O Si O O O O O Si O O Si O Si O Si Si Si O O Si O O O O Hf Hf O Hf Hf O O Hf O O O Hf O O O O O O O Hf O Hf O O O O O Hf Hf O O O Hf Hf Hf O Hf O Hf O O O Hf O Hf O O O O O Hf O O O O O Hf O O Hf O Hf O O O Hf O O Hf Hf O O Al Al O Al O O Al Ho Ho O O O O O O O O Ho O Ho O O Ho O Ho Al Al O O", "tags": "110011000000110100011000011101011011011011000001000010111000010101010111122221121222212121222121212221222112111121121212212111122212111111112212111111111111111111111111111111", "positions_angstrom": [[9.752, 7.049, 12.658], [3.545, 5.346, 10.661], [2.245, 6.961, 5.996], [9.739, 0.756, 5.209], [0.18, 1.142, 10.837], [6.701, 9.904, 10.316], [4.377, 3.445, 6.777], [8.325, 4.834, 6.558], [2.793, 5.748, 6.924], [3.972, 4.904, 6.145], [1.731, 2.239, 8.847], [9.006, 8.667, 5.537], [4.149, 0.514, 11.906], [3.817, 9.506, 12.538], [6.05, 4.673, 8.785], [7.68, 9.107, 11.333], [5.438, 9.182, 6.614], [8.047, 7.608, 6.334], [8.058, 1.578, 6.98], [7.621, 4.206, 14.686], [4.015, 7.88, 10.488], [2.16, 9.079, 7.746], [0.265, 2.458, 6.786], [9.608, 6.411, 8.568], [4.755, 3.789, 8.338], [7.042, 3.898, 9.818], [8.901, 6.915, 19.891], [0.081, 10.06, 11.088], [3.973, 8.956, 5.938], [8.079, 2.323, 11.784], [6.451, 1.424, 6.858], [2.853, 1.457, 12.304], [1.423, 3.4, 11.138], [10.213, 9.863, 7.416], [8.796, 6.433, 11.569], [0.455, 9.789, 12.672], [1.187, 9.284, 5.339], [5.649, 6.112, 9.357], [2.088, 2.91, 12.534], [9.506, 5.06, 7.67], [9.446, 6.194, 10.117], [4.043, 5.156, 12.192], [5.422, 9.258, 8.257], [1.712, 4.614, 7.396], [3.032, 2.526, 6.664], [6.487, 8.022, 6.207], [5.645, 2.652, 6.146], [4.1, 6.501, 9.649], [9.346, 2.083, 6.12], [3.34, 6.514, 8.237], [2.411, 8.58, 6.211], [6.914, 4.845, 7.404], [7.554, 9.875, 12.728], [8.411, 7.38, 7.943], [0.95, 9.426, 9.885], [9.664, 3.245, 9.855], [0.62, 2.49, 10.082], [0.404, 7.352, 8.34], [8.251, 6.157, 5.621], [1.647, 2.975, 7.418], [6.047, 0.08, 6.054], [3.461, 7.981, 12.025], [5.942, 1.275, 8.391], [8.301, 3.538, 10.737], [10.173, 9.781, 5.795], [5.56, 10.468, 9.322], [8.738, 3.546, 5.636], [5.436, 1.184, 12.544], [0.667, 8.96, 8.36], [5.478, 4.567, 12.487], [4.305, 0.371, 10.279], [2.968, 4.198, 12.99], [3.329, 9.321, 18.594], [1.747, 4.396, 22.728], [8.744, 4.39, 22.734], [-0.004, 0.255, 22.436], [0.001, 6.98, 23.829], [7.033, 7.967, 20.141], [5.224, 9.309, 20.535], [6.999, 5.505, 22.449], [7.025, 8.128, 16.734], [6.999, 0.256, 22.443], [5.25, 5.836, 24.26], [-0.02, 2.977, 22.245], [3.497, 1.727, 23.829], [8.712, 9.35, 20.61], [1.746, 0.587, 24.246], [0.889, 7.953, 14.868], [5.244, 3.024, 24.213], [1.792, 9.377, 20.597], [1.756, 8.28, 24.192], [3.515, 8.229, 22.241], [-0.008, 1.728, 23.828], [6.835, 6.682, 18.318], [3.506, 6.982, 23.828], [1.581, 6.884, 19.911], [8.751, 8.277, 24.206], [8.689, 4.189, 20.532], [1.752, 5.84, 24.252], [1.739, 3.026, 24.195], [5.251, 9.642, 22.724], [0.012, 8.166, 20.182], [8.747, 0.582, 24.254], [3.5, 0.256, 22.434], [5.256, 8.278, 24.204], [6.996, 2.693, 20.09], [3.383, 2.952, 16.646], [5.25, 4.391, 22.737], [3.123, 1.766, 15.168], [3.48, 2.719, 20.162], [1.85, 4.135, 20.576], [5.247, 5.402, 18.972], [5.242, 0.582, 24.252], [8.816, 1.694, 20.33], [3.675, 6.706, 18.458], [6.995, 1.728, 23.836], [5.161, 8.543, 16.462], [8.746, 9.641, 22.727], [7.163, 6.593, 15.453], [8.754, 5.834, 24.258], [3.505, 2.977, 22.248], [1.539, 3.647, 16.916], [3.503, 5.504, 22.444], [1.714, 0.168, 18.633], [10.088, 1.667, 15.688], [5.189, 4.152, 20.606], [3.481, 1.542, 18.215], [8.738, 3.025, 24.212], [6.993, 2.975, 22.251], [1.749, 9.646, 22.721], [0.092, 9.418, 18.632], [-0.003, 5.502, 22.443], [3.506, 8.004, 20.14], [7.904, 1.572, 14.209], [0.005, 2.864, 20.156], [0.011, 1.725, 18.303], [3.584, 4.121, 18.611], [7.018, 9.207, 18.577], [1.898, 5.332, 18.597], [5.303, 6.806, 20.417], [-0.005, 8.227, 22.243], [7.003, 6.982, 23.835], [8.623, 5.269, 18.66], [7.005, 8.226, 22.246], [5.187, 1.625, 20.335], [7.134, 1.083, 12.719], [0.591, 8.023, 13.144], [1.734, 1.6, 20.18], [0.237, 6.609, 15.835], [9.156, 9.398, 10.739], [4.149, 6.71, 12.888], [-0.101, 2.952, 16.987], [5.252, 0.15, 18.754], [8.732, 0.182, 18.765], [4.658, 4.358, 16.151], [0.884, 2.553, 13.549], [8.95, 3.986, 16.977], [8.549, 4.787, 11.869], [6.881, 4.189, 18.688], [6.978, 1.444, 18.459], [0.043, 4.5, 18.853], [8.202, 9.855, 16.35], [2.982, 8.237, 16.702], [1.87, 10.176, 16.618], [5.781, 5.153, 14.529], [9.248, 6.592, 16.946], [10.08, 5.261, 14.859], [1.468, 0.65, 14.648], [1.565, 6.493, 16.978], [9.262, 3.384, 13.667], [8.611, 0.745, 15.481], [8.514, 5.329, 15.729], [1.921, 7.645, 12.129], [7.521, 7.464, 11.424]]}, "notes_on_the_results": {"known_limit": "Where our DFT code holds a lanthanide's 4f shell in the core, it uses pslibrary's PAW files with an added f projector. That projector was set by agreement with VASP, so a repeat in VASP isn't wholly independent. "}, "run_times": ["melt and quench of 2 cells with the learned potential PET-MAD, 64 runs (174 atoms): 2,247 to 5,195 s each on 4 vCPUs (AMD EPYC, Intel Xeon).", "r²SCAN relaxation in our DFT code, 128 runs (174 atoms): 154 to 872 s each on 16 vCPUs (AMD EPYC, Intel Xeon).", "HSE06 single point in our DFT code, 4 runs (174 atoms): 819 to 1,365 s each on 16 vCPUs (AMD EPYC, Intel Xeon)."]}